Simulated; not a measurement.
{"material": "amorphous SiO₂/largely crystalline HfO₂ with an oxide layer of 75% Al and 25% Ho", "family": "dipole layers between amorphous silica and largely crystalline hafnia", "design": {"dopant": "Al", "codopant": "Ho", "share": 25}, "added_cations_1e14_per_cm2": {"Al": 5.44, "Ho": 1.81}, "method": "Learned potentials made this structure. NEP89 quenched the two films, and PET-MAD relaxed them, and then, with every mass set to 25 u, melted the middle of the stack at 5000 K, held it at 3200 K for 4.5 ps, cooled it to 1400 K in 9 ps and then to 100 K, and relaxed it. r²SCAN in our DFT code at 500 eV (PAW, Γ point, dipole correction) then relaxed it for up to 12 steps, towards 0.12 eV/Å. Atoms tagged 0 stayed where the potentials put them, and those tagged 2 moved as one body. The undoped stacks' and crystalline oxides' values were calculated beforehand in our DFT code, with the same PAW files. A threshold shift is the vacuum step of a blank, which is the same stack with a layer of HfO₂, less this stack's. The learned potential is poor for open 4f shells, so it melted Y in place of Ho, and only the DFT relaxation tells the two apart. There Ho is trivalent, with its 4f electrons held in the core, so their levels are left out of the gap.", "check_against_measurements": "This method missed its check: for six elements, differences between mean shifts were 0.32 V off, where 0.25 was allowed and predicting no change gives 0.44. That supports a large change's direction, and not its size. The other quantities are unchecked. Measured with Al alone, in other stacks: +40 mV for each 10¹⁴/cm² (Suarez-Segovia et al., IEEE Electron Device Letters), and +0.12 V for 0.56 nm of its oxide (Zheng et al., IEEE Transactions on Electron Devices, 2022). No measured shift was compared for Ho.", "limits": "There is no silicon channel, gate metal or fixed charge, and the layer was put at the interface by hand. The potentials have no explicit long-range electrostatics. PET-MAD's energies favour large dipoles more than r²SCAN's do, so it probably exaggerates differences between layers. The slab's free faces can set its gap. The melt's height is fixed by an assumed volume for each oxide, which the added thickness mostly repeats.", "note": "This is one small glass. Its step scatters from glass to glass by 0.6 to 1.2 V, depending on the layer, so only the mean of many is a prediction. A state's shares are as our DFT code divides it among the atoms, and another division would give other shares.", "caution": "Some of these results are doubtful; see the notes after them.", "zero_of_the_shifts": "The blank only adds HfO₂ to HfO₂, which should shift nothing, yet its vacuum step lies 0.26 ± 0.05 V from that of the stack with no layer, for an unknown cause. So the zero of these shifts is unsure by about that much, and those from the blank were mostly more negative than the measured ones.", "threshold_shift_of_all_cells_V": {"mean": 0.084, "standard_error": 0.072, "cells": 127, "mean_from_the_stack_with_no_layer": 0.348}, "r2SCAN": {"vacuum_step_hafnia_less_silica_eV": -0.882, "slab_gap_eV": 4.119, "highest_filled_state_shares": {"O": 0.95, "Si": 0.0, "Hf": 0.03, "Al": 0.02, "Ho": 0.0}, "lowest_empty_state_shares": {"O": 0.4, "Si": 0.0, "Hf": 0.6, "Al": 0.0, "Ho": 0.0}, "threshold_shift_V": -0.384, "largest_force_left_eV_per_angstrom": 0.092, "dopants": {"Al": {"effective_coordination_number": 4.16, "oxygen_bond_angstrom": 1.801, "share_of_its_oxygens_on_Si": 0.45, "share_of_its_oxygens_on_Hf": 0.45}, "Ho": {"effective_coordination_number": 4.69, "oxygen_bond_angstrom": 2.248, "share_of_its_oxygens_on_Si": 0.5, "share_of_its_oxygens_on_Hf": 0.4}}, "Si_O_Si_bridges": 42, "oxygens_on_one_Si": 12, "O_O_bonds": 0}, "structure_from_the_learned_potentials": {"cell_angstrom": [10.5, 10.5, 29.0], "elements": "O O Si O O O O O O Si Si O Si Si Si O O O Si O O O Si O O O Si Si O O Si O O O Si O Si O O Si O O O O O Si O Si O Si Si O O Si Si Si O O O O O Si O O O O Si Si O O O O Hf O O Hf Hf O O Hf O O O Hf O O O O O O O O O Hf O O O Hf Hf O O Hf O Hf O O Hf O Hf O Hf O O O Hf O Hf Hf O O O O O Hf Hf O Hf Hf Hf Hf O O O O O O Hf O O O O Hf O O O O O O Al O O Ho Al O Al Al Al Al O O O Ho O O", "tags": "01111011100000101111101111100001011011100010001001100011011011101101010121122121111122211211222211222111122221212111122222112112111111221122222211111111111111111111", "positions_angstrom": [[4.499, 5.243, 8.216], [2.016, 3.106, 9.948], [7.263, 3.82, 15.608], [5.908, 9.242, 13.822], [3.815, 8.877, 12.246], [5.368, 9.921, 8.046], [6.805, 5.436, 15.535], [9.949, 10.298, 11.269], [8.988, 5.383, 11.315], [0.792, 3.009, 8.867], [7.914, 2.068, 6.592], [8.447, 5.785, 8.726], [2.76, 0.124, 5.852], [0.438, 2.083, 6.082], [7.863, 5.182, 10.152], [2.792, 8.955, 5.438], [1.165, 5.423, 11.074], [10.139, 7.553, 12.138], [10.41, 5.958, 12.065], [6.487, 6.884, 12.858], [1.383, 9.17, 12.548], [0.823, 3.657, 5.697], [4.522, 8.691, 10.834], [6.209, 1.166, 10.006], [10.149, 9.944, 14.052], [8.293, 1.805, 11.664], [1.771, 2.161, 13.047], [3.788, 9.513, 8.24], [1.086, 4.467, 8.148], [6.609, 2.054, 5.587], [2.963, 7.455, 6.269], [4.3, 7.26, 10.115], [4.731, 3.863, 5.962], [6.0, 2.5, 12.147], [4.779, 5.77, 9.765], [4.02, 1.155, 5.433], [2.338, 4.291, 11.018], [1.839, 7.338, 16.38], [6.109, 8.9, 11.166], [8.201, 5.135, 7.269], [9.337, 1.757, 5.839], [6.716, 5.608, 6.7], [0.341, 2.007, 12.317], [8.079, 3.522, 7.296], [2.84, 0.066, 7.471], [6.01, 0.874, 8.462], [6.335, 5.766, 10.248], [5.057, 2.26, 6.12], [9.622, 5.495, 6.498], [9.863, 1.406, 11.19], [6.908, 2.338, 10.846], [3.342, 8.028, 7.746], [1.396, 0.926, 5.392], [5.08, 5.308, 6.687], [2.742, 9.734, 13.106], [4.819, 8.867, 14.969], [7.493, 1.018, 7.783], [2.725, 0.878, 12.935], [7.455, 3.592, 10.013], [1.676, 6.366, 6.286], [3.851, 4.85, 10.754], [6.735, 8.461, 12.638], [10.102, 2.324, 9.84], [4.261, 6.503, 5.889], [3.695, 9.688, 9.843], [5.42, 9.459, 16.3], [0.707, 5.04, 6.636], [10.217, 9.192, 12.563], [0.707, 1.94, 7.664], [2.475, 3.54, 12.48], [5.08, 1.998, 7.733], [3.599, 2.649, 17.914], [9.006, 4.734, 22.069], [0.845, 0.16, 17.617], [8.278, 8.276, 15.646], [3.755, 2.148, 23.175], [7.255, 2.148, 23.177], [5.656, 2.237, 19.319], [5.504, 6.097, 23.55], [2.001, 8.942, 18.029], [1.9, 10.226, 19.921], [7.116, 10.142, 18.179], [8.662, 7.727, 19.596], [8.667, 8.957, 17.677], [0.251, 8.871, 21.793], [9.008, 3.292, 23.599], [3.754, 8.87, 21.79], [3.736, 5.236, 17.622], [9.022, 10.444, 16.436], [3.759, 6.148, 21.591], [5.365, 5.009, 19.863], [7.017, 7.487, 17.673], [7.249, 8.869, 21.792], [8.999, 9.983, 22.076], [7.253, 6.15, 21.591], [9.0, 0.848, 23.549], [8.68, 3.304, 16.215], [10.45, 6.865, 19.697], [5.502, 9.986, 22.079], [7.259, 3.62, 21.783], [2.004, 3.29, 23.593], [0.308, 1.094, 19.33], [3.792, 7.729, 17.8], [5.314, 3.778, 18.087], [8.982, 5.176, 19.95], [0.255, 6.151, 21.59], [5.507, 4.736, 22.068], [5.503, 0.852, 23.556], [0.252, 7.393, 23.179], [9.137, 10.368, 19.848], [3.753, 7.394, 23.179], [3.646, 10.253, 18.07], [8.999, 8.538, 23.604], [5.468, 7.552, 19.736], [9.19, 4.117, 18.102], [1.932, 7.558, 19.59], [7.12, 6.336, 19.478], [0.253, 2.147, 23.173], [2.002, 6.094, 23.546], [3.757, 3.618, 21.781], [2.003, 0.848, 23.546], [0.251, 0.9, 21.59], [3.319, 9.468, 14.614], [7.313, 1.033, 19.555], [7.249, 7.394, 23.18], [0.034, 8.032, 17.898], [1.997, 3.848, 18.224], [2.002, 9.982, 22.074], [5.351, 9.056, 18.25], [3.72, 6.429, 19.473], [2.37, 4.884, 19.921], [0.293, 2.728, 17.779], [1.917, 2.3, 19.695], [3.263, 5.217, 14.704], [3.761, 0.9, 21.592], [2.003, 8.537, 23.602], [3.68, 1.172, 19.452], [8.742, 2.386, 19.149], [7.25, 0.9, 21.593], [0.255, 3.62, 21.779], [5.5, 8.541, 23.608], [2.007, 4.734, 22.068], [9.003, 6.096, 23.548], [5.506, 3.294, 23.594], [0.414, 5.395, 18.406], [1.4, 2.659, 14.556], [5.396, 10.306, 19.987], [8.228, 9.05, 12.912], [7.724, 6.733, 16.201], [7.186, 3.65, 14.003], [7.944, 0.982, 14.391], [5.364, 5.421, 13.811], [8.483, 9.811, 14.679], [7.208, 4.746, 18.126], [3.367, 6.423, 16.151], [0.445, 6.317, 16.781], [7.285, 2.064, 13.299], [1.611, 4.528, 14.53], [4.669, 7.224, 15.146], [0.348, 5.313, 13.499], [5.993, 3.139, 16.327], [10.244, 1.518, 15.874], [9.207, 5.954, 16.709], [1.218, 4.763, 16.239]]}, "structure_after_r2SCAN": {"cell_angstrom": [10.5, 10.5, 29.0], "elements": "O O Si O O O O O O Si Si O Si Si Si O O O Si O O O Si O O O Si Si O O Si O O O Si O Si O O Si O O O O O Si O Si O Si Si O O Si Si Si O O O O O Si O O O O Si Si O O O O Hf O O Hf Hf O O Hf O O O Hf O O O O O O O O O Hf O O O Hf Hf O O Hf O Hf O O Hf O Hf O Hf O O O Hf O Hf Hf O O O O O Hf Hf O Hf Hf Hf Hf O O O O O O Hf O O O O Hf O O O O O O Al O O Ho Al O Al Al Al Al O O O Ho O O", "tags": "01111011100000101111101111100001011011100010001001100011011011101101010121122121111122211211222211222111122221212111122222112112111111221122222211111111111111111111", "positions_angstrom": [[4.499, 5.243, 8.216], [1.974, 3.142, 9.989], [6.856, 4.109, 15.682], [5.62, 9.552, 13.844], [3.643, 8.941, 12.246], [5.368, 9.921, 8.046], [6.477, 5.732, 15.55], [9.767, 10.397, 11.26], [8.874, 5.411, 11.31], [0.792, 3.009, 8.867], [7.914, 2.068, 6.592], [8.447, 5.785, 8.726], [2.76, 0.124, 5.852], [0.438, 2.083, 6.082], [7.78, 5.212, 10.124], [2.792, 8.955, 5.438], [1.058, 5.489, 11.075], [9.961, 7.635, 12.065], [10.269, 6.036, 12.028], [6.147, 7.148, 12.954], [1.252, 9.301, 12.34], [0.823, 3.657, 5.697], [4.394, 8.759, 10.851], [6.2, 1.179, 10.001], [10.07, 9.825, 14.024], [8.243, 1.983, 11.664], [1.635, 2.312, 13.092], [3.788, 9.513, 8.24], [1.086, 4.467, 8.148], [6.609, 2.054, 5.587], [2.963, 7.455, 6.269], [4.245, 7.32, 10.122], [4.731, 3.863, 5.962], [5.935, 2.538, 12.13], [4.72, 5.825, 9.765], [4.02, 1.155, 5.433], [2.25, 4.367, 11.032], [1.376, 7.619, 16.438], [5.945, 9.074, 11.196], [8.201, 5.135, 7.269], [9.337, 1.757, 5.839], [6.716, 5.608, 6.7], [0.244, 2.122, 12.311], [8.079, 3.522, 7.296], [2.84, 0.066, 7.471], [6.01, 0.874, 8.462], [6.278, 5.844, 10.239], [5.057, 2.26, 6.12], [9.622, 5.495, 6.498], [9.775, 1.508, 11.188], [6.839, 2.386, 10.835], [3.342, 8.028, 7.746], [1.396, 0.926, 5.392], [5.08, 5.308, 6.687], [2.551, 9.862, 13.031], [4.537, 9.177, 14.993], [7.493, 1.018, 7.783], [2.568, 1.013, 12.932], [7.332, 3.639, 9.958], [1.676, 6.366, 6.286], [3.753, 4.938, 10.748], [6.482, 8.712, 12.717], [10.065, 2.37, 9.812], [4.261, 6.503, 5.889], [3.604, 9.737, 9.822], [5.01, 9.909, 16.303], [0.707, 5.04, 6.636], [10.107, 9.257, 12.492], [0.707, 1.94, 7.664], [2.382, 3.671, 12.52], [5.08, 1.998, 7.733], [3.17, 3.081, 17.987], [8.563, 5.245, 22.122], [0.537, 0.698, 17.664], [7.856, 8.643, 15.661], [3.312, 2.658, 23.228], [6.812, 2.659, 23.23], [5.203, 2.692, 19.41], [5.061, 6.608, 23.603], [1.568, 9.387, 18.064], [1.468, 10.684, 19.977], [6.732, 10.598, 18.16], [8.22, 8.175, 19.608], [8.236, 9.353, 17.658], [-0.192, 9.382, 21.846], [8.564, 3.803, 23.652], [3.311, 9.381, 21.843], [3.307, 5.663, 17.702], [8.876, 10.716, 16.394], [3.316, 6.659, 21.644], [4.929, 5.477, 19.927], [6.58, 7.884, 17.671], [6.806, 9.38, 21.845], [8.556, 10.494, 22.13], [6.81, 6.661, 21.644], [8.557, 1.359, 23.602], [8.274, 3.654, 16.323], [10.04, 7.33, 19.701], [5.059, 10.497, 22.132], [6.816, 4.131, 21.836], [1.561, 3.8, 23.646], [-0.09, 1.519, 19.413], [3.366, 8.162, 17.768], [4.889, 4.216, 18.176], [8.568, 5.658, 19.991], [-0.188, 6.662, 21.643], [5.064, 5.247, 22.121], [5.06, 1.362, 23.609], [-0.192, 7.904, 23.232], [8.695, 10.871, 19.929], [3.31, 7.905, 23.232], [3.24, 10.681, 18.138], [8.556, 9.049, 23.657], [5.024, 8.026, 19.743], [8.728, 4.547, 18.205], [1.538, 8.022, 19.633], [6.679, 6.812, 19.52], [-0.19, 2.658, 23.226], [1.559, 6.605, 23.599], [3.314, 4.129, 21.834], [1.56, 1.359, 23.599], [-0.192, 1.41, 21.643], [3.0, 9.603, 14.576], [6.869, 1.459, 19.604], [6.806, 7.905, 23.234], [-0.373, 8.645, 18.066], [1.566, 4.25, 18.341], [1.559, 10.492, 22.127], [4.94, 9.518, 18.251], [3.285, 6.893, 19.517], [1.915, 5.366, 19.987], [-0.179, 3.156, 17.957], [1.51, 2.752, 19.798], [2.916, 5.587, 14.82], [3.317, 1.41, 21.645], [1.559, 9.048, 23.655], [3.27, 1.621, 19.505], [8.188, 2.884, 19.22], [6.807, 1.411, 21.646], [-0.188, 4.13, 21.832], [5.057, 9.052, 23.661], [1.563, 5.244, 22.121], [8.56, 6.607, 23.601], [5.062, 3.805, 23.647], [0.014, 5.837, 18.406], [1.202, 2.85, 14.579], [4.996, 10.763, 20.019], [7.974, 9.272, 12.96], [7.311, 7.095, 16.225], [6.765, 3.813, 14.104], [8.145, 1.34, 14.346], [4.987, 5.763, 13.935], [8.435, 10.049, 14.645], [6.765, 5.219, 18.178], [3.008, 6.864, 16.253], [0.068, 6.491, 16.696], [7.214, 2.318, 13.325], [1.365, 4.726, 14.59], [4.418, 7.541, 15.268], [0.149, 5.426, 13.484], [5.595, 3.49, 16.462], [9.904, 1.994, 15.993], [8.821, 6.363, 16.726], [0.791, 4.925, 16.248]]}, "notes_on_the_results": {"known_limit": "Where our DFT code holds a lanthanide's 4f shell in the core, it uses pslibrary's PAW files with an added f projector. That projector was set by agreement with VASP, so a repeat in VASP isn't wholly independent. "}, "run_times": ["melt and quench of 2 cells with the learned potential PET-MAD, 64 runs (164 atoms): 3,241 to 6,886 s each on 4 vCPUs (AMD EPYC, Intel Xeon).", "r²SCAN relaxation in our DFT code, 128 runs (164 atoms): 120 to 968 s each on 16 vCPUs (AMD EPYC, Intel Xeon).", "HSE06 single point in our DFT code, 4 runs (164 atoms): 566 to 756 s each on 16 vCPUs (AMD EPYC, Intel Xeon)."]}